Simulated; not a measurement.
{"subject": "A step of wet etching: the Si–Si bond of Si(SiH₃)₂(OH)–SiH₃, attacked in water by HF, with 3 further water molecules", "context": "The cluster is a free molecule that stands for one site of silicon, with no lattice to hold it. The etchant is met in dilute HF. Clusters and etchants are crossed systematically, so this needn't be a workable etch, and one step's rate isn't a film's etch rate.", "cluster_smiles": "O[Si:1]([SiH3])([SiH3])[SiH3:2]", "etchant_smiles": "[FH:3]", "numbered_atoms": "1 is the centre, 2 leaves it, and 3 or an atom like it attacks. Protons on N, O, S and halogens are free to move, so the names are of the starting forms.", "total_charge": 0, "method": {"search": "A learned potential (OrbMol-v2), with a correction for the solvent that we fitted to DFT, searched at random for the complexes, intermediates and saddles, with protons passing directly or by way of the other molecules. It kept only paths on which the named etchant breaks the named bond, though a water may bind the centre too, and which leave the cluster's other bonds whole. So an attack by another of the molecules, on another bond or on a capping group may be faster. Most of that search ran on a quicker network that we taught to copy the potential, which then refined the lowest. All structures are closed shells, so no path by way of radicals, or of the solid's own electrons and holes, was searched.", "structures_and_vibrations": "B3LYP-D4 in PySCF, in a C-PCM continuum of water with SMD's radii (but at least 2 Å for metals), then converged the lowest candidates, followed each saddle downhill to both its ends by relaxations in short steps, and gave the vibrations, by differences of its forces. Its basis is def2-SVP on H to F, and def2-TZVP on heavier atoms without the main groups' f functions, with diffuse functions on N, chalcogens and halogens. Every structure, vibration and energy here is from DFT or beyond. ", "energies": "Final energies are single points by PySCF, in the def2-TZVPD basis with density fitting, in SMD's continuum of water at 25 °C, with SMD18's radii for Br and I and at least 2 Å for each metal. Elements past Kr have def2's scalar-relativistic core potentials, and there is no other relativity, no spin–orbit coupling and no counterpoise correction. The second continuum is C-PCM, with 1.2 times the van der Waals radii (1.32 Å for H, and at least 2.4 Å for metals) and no surface tensions. The values in a vacuum are on the same structures. There most ions with two or more negative charges don't bind their last electrons, which only the basis holds in. CCSD(T) is a composite estimate of its basis limit in a vacuum, with ωB97M-V's solvation energy added: Hartree–Fock in quadruple zeta, MP2's correlation extrapolated from triple and quadruple zeta (both by PySCF), and Psi4's DLPNO-CCSD(T) less its local MP2 in triple zeta, with its normal cut-offs, but for a tight one on pairs and looser ones on triples. The bases are jun-cc-pV(n+d)Z for H, B to F and Al to Cl, cc-pwCVnZ for the d block, and aug-cc-pwCVnZ less its highest diffuse shell for the heavier p block, with core potentials from Cu on. The d block's outer cores and the heavier p block's d shells are correlated, and other cores are frozen. On 14 small reactions of ours, the local approximation was 0.014 eV (0.6% of their mean size) from canonical CCSD(T) on average, and at most 0.04 eV (3%), and bound every complex a little too weakly.", "charges_and_bond_orders": "Charges, Wiberg's bond orders (both in intrinsic atomic orbitals) and frontier levels are ωB97M-V's in SMD. Atoms are numbered by their lines in that point's own structure, and angles are in degrees.", "free_energies": "A free energy adds to each method's energy the zero-point and thermal terms of a rigid rotor and harmonic oscillator, with Grimme's free-rotor entropy for soft modes, at 1 mol/L. Each state is the lowest arrangement that was found for it, with no symmetry number or entropy of conformers, so values are for one bond. Changes of conformer and of hydrogen bonds, the moves of protons away from an intermediate's centre or within the reactants' and products' complexes, and a metal's uptake of water are all taken to be fast.", "barriers_and_rates": "The barrier is the largest rise in free energy along the path, from the separate reactants, their complex, or any intermediate that is reached before that rise's top. B3LYP-D4, with estimated thermal terms, judges which minima off the path are so reached. But where such a minimum seemed deep enough to raise the barrier, and its way in lay within about 30 kJ/mol of that top, ωB97M-V at 25 °C settles it for all methods. Every method's barrier is along the path that is lowest by ωB97M-V, which needn't be its own lowest. Rates are Eyring's, with no tunnelling or recrossing. The continuum is that of pure water at 25 °C at every temperature, which is a rough stand-in for a hot or concentrated bath, and its own entropy is counted in the energy. Bringing molecules together costs a gas's entropy here, so a barrier from the separate reactants probably grows too fast with temperature, by roughly 15 kJ/mol in 100 K, and these rates give no reliable activation energy."}, "known_errors": "These calculations missed their check against measurements, in every method. On 31 measured rates of molecules in water, ωB97M-V's barriers are 13 kJ/mol (17%) off on average, which is over a hundredfold in rate. It orders 49 of 53 clearly different pairs of molecules' rates rightly, but its differences are about as far off as the measured ones are large. Against 19 etch rates of Si, Ge and their compounds, each taken as one site's barrier, it's 27 kJ/mol (30%) off, and orders only 16 of 21 clear pairs rightly, so it doesn't predict selectivities. Its 22 activation energies are 30 kJ/mol (51%) too low on average. No molecule tested an oxidation, fluoride's attack on Si, or any bond of Si or Ge but Si–O, and nothing tested HfO₂, ZrO₂, a low-k film or any III–V compound but AlN. For Si–Si and Si–H bonds, ωB97M-V's barriers are 4 kJ/mol (5%) off on average against five etch rates of silicon, in baths with no oxidant. In our own tests, three new searches in place of the one, with an earlier and less thorough way of following them up, moved 102 barriers by 4 kJ/mol (6%) on average, 13 of them by over 10, and by at most 26. Converging and vibrating the structures again in a triple-zeta basis on every atom moved 21 smaller cases' barriers by 1.2 kJ/mol (1.4%) on average, and by at most 4. The forces leave out the grid's response. Adding it, on a finer grid, moved 34 structures' free energies by 0.3 kJ/mol on average (0.4% of a typical barrier), and by at most 3.", "separate_reactants": {"about": "The zero of every level is the cluster alone at 1 mol/L, and the etchant together with its waters at 1 mol/L, each in the continuum.", "cluster": {"centre": "Si2", "centre's_charge": 0.52, "centre's_neighbours": [{"atoms": "Si2–Si5", "group": "SiH₃, which leaves", "length_ang": 2.355, "bond_order": 0.95, "charge": 0.36}, {"atoms": "Si2–O1", "group": "OH", "length_ang": 1.682, "bond_order": 0.74, "charge": -0.9, "hydrogen_bonds_accepted": 0, "angle_from_the_leaving_atom": 111}, {"atoms": "Si2–Si3", "group": "SiH₃", "length_ang": 2.348, "bond_order": 0.97, "charge": 0.39, "angle_from_the_leaving_atom": 110}, {"atoms": "Si2–Si4", "group": "SiH₃", "length_ang": 2.355, "bond_order": 0.95, "charge": 0.36, "angle_from_the_leaving_atom": 109}], "highest_filled_eV": -9.275, "lowest_empty_eV": 0.667}, "etchant_with_its_waters": {"molecules": "HF + 3 H₂O", "highest_filled_eV": -11.694}}, "mechanism": "associative: the centre takes a new group, and the bond breaks afterwards", "lowest_path_found": [{"point": "the reactants' complex", "molecules": "Si₄H₁₀O + HF + 3 H₂O", "free_energy_at_25_C_kJ_per_mol": {"ωB97M-V": 19.6, "PBE0-D3(BJ)": 13.9, "r²SCAN-D4": 15.0, "LC-ωPBE-D3(BJ)": 17.7, "CCSD(T)": 21.9, "ωB97M-V in C-PCM": 20.5}, "energy_without_thermal_terms_by_ωB97M-V_kJ_per_mol": -32.0, "centre": "Si2", "centre's_charge": 0.5, "centre's_neighbours": [{"atoms": "Si2–Si5", "group": "SiH₃, which leaves", "length_ang": 2.348, "bond_order": 0.98, "charge": 0.39}, {"atoms": "Si2–O1", "group": "OH", "length_ang": 1.678, "bond_order": 0.74, "charge": -0.89, "hydrogen_bonds_accepted": 1, "angle_from_the_leaving_atom": 107}, {"atoms": "Si2–Si3", "group": "SiH₃", "length_ang": 2.356, "bond_order": 0.95, "charge": 0.35, "angle_from_the_leaving_atom": 110}, {"atoms": "Si2–Si4", "group": "SiH₃", "length_ang": 2.355, "bond_order": 0.96, "charge": 0.37, "angle_from_the_leaving_atom": 110}], "imaginary_modes_counted_as_real_per_cm": ["4i"]}, {"point": "saddle 1", "what": "Between the two ends of its descents, Si2–F6 forms, H23 moves from O8 to O9 and H25 moves from F6 to O8.", "unstable_mode_per_cm": "123i", "that_mode_mostly_changes": ["Si2–F6"], "free_energy_at_25_C_kJ_per_mol": {"ωB97M-V": 66.0, "PBE0-D3(BJ)": 66.1, "r²SCAN-D4": 59.2, "LC-ωPBE-D3(BJ)": 68.0, "CCSD(T)": 82.7, "ωB97M-V in C-PCM": 76.6}, "energy_without_thermal_terms_by_ωB97M-V_kJ_per_mol": 9.0, "centre": "Si2", "centre's_charge": 0.63, "centre's_neighbours": [{"atoms": "Si2–Si5", "group": "SiH₃, which leaves", "length_ang": 2.398, "bond_order": 0.88, "charge": 0.26}, {"atoms": "Si2–O1", "group": "OH", "length_ang": 1.708, "bond_order": 0.68, "charge": -0.86, "hydrogen_bonds_accepted": 1, "angle_from_the_leaving_atom": 94}, {"atoms": "Si2–Si3", "group": "SiH₃", "length_ang": 2.349, "bond_order": 0.94, "charge": 0.34, "angle_from_the_leaving_atom": 98}, {"atoms": "Si2–Si4", "group": "SiH₃", "length_ang": 2.346, "bond_order": 0.94, "charge": 0.37, "angle_from_the_leaving_atom": 101}, {"atoms": "Si2–F6", "group": "F", "length_ang": 2.133, "bond_order": 0.2, "charge": -0.68, "hydrogen_bonds_accepted": 1, "angle_from_the_leaving_atom": 174}], "other_changing_bonds": [{"atoms": "F6–H25", "length_ang": 1.513, "bond_order": 0.16}, {"atoms": "O8–H23", "length_ang": 1.376, "bond_order": 0.28}, {"atoms": "O9–H23", "length_ang": 1.088, "bond_order": 0.55}]}, {"point": "intermediate 1", "what": "an adduct", "molecules": "Si₄H₁₀OF⁻ + H₃O⁺ + 2 H₂O", "free_energy_at_25_C_kJ_per_mol": {"ωB97M-V": 65.5, "PBE0-D3(BJ)": 69.0, "r²SCAN-D4": 61.4, "LC-ωPBE-D3(BJ)": 68.4, "CCSD(T)": 83.1, "ωB97M-V in C-PCM": 74.7}, "energy_without_thermal_terms_by_ωB97M-V_kJ_per_mol": 4.0, "centre": "Si2", "centre's_charge": 0.6, "centre's_neighbours": [{"atoms": "Si2–Si5", "group": "SiH₃, which leaves", "length_ang": 2.351, "bond_order": 0.95, "charge": 0.36}, {"atoms": "Si2–O1", "group": "OH", "length_ang": 1.874, "bond_order": 0.45, "charge": -0.85, "hydrogen_bonds_accepted": 2, "angle_from_the_leaving_atom": 95}, {"atoms": "Si2–Si3", "group": "SiH₃", "length_ang": 2.351, "bond_order": 0.95, "charge": 0.36, "angle_from_the_leaving_atom": 120}, {"atoms": "Si2–Si4", "group": "SiH₃", "length_ang": 2.352, "bond_order": 0.95, "charge": 0.36, "angle_from_the_leaving_atom": 120}, {"atoms": "Si2–F6", "group": "F", "length_ang": 1.847, "bond_order": 0.36, "charge": -0.69, "hydrogen_bonds_accepted": 0, "angle_from_the_leaving_atom": 87}]}, {"point": "saddle 2", "what": "Between the two ends of its descents, Si2–Si5 breaks, H10 moves from O1 to Si5 and H22 moves from O9 to O1.", "unstable_mode_per_cm": "52i", "that_mode_mostly_changes": ["Si2–Si5", "Si5–H10"], "free_energy_at_25_C_kJ_per_mol": {"ωB97M-V": 93.2, "PBE0-D3(BJ)": 97.1, "r²SCAN-D4": 93.0, "LC-ωPBE-D3(BJ)": 110.1, "CCSD(T)": 105.8, "ωB97M-V in C-PCM": 105.5}, "energy_without_thermal_terms_by_ωB97M-V_kJ_per_mol": 42.4, "centre": "Si2", "centre's_charge": 1.1, "centre's_neighbours": [{"atoms": "Si2–Si5", "group": "SiH₃, which leaves", "length_ang": 3.73, "bond_order": 0.06, "charge": -0.25}, {"atoms": "Si2–O1", "group": "OH", "length_ang": 1.672, "bond_order": 0.7, "charge": -0.88, "hydrogen_bonds_accepted": 1, "angle_from_the_leaving_atom": 60}, {"atoms": "Si2–Si3", "group": "SiH₃", "length_ang": 2.359, "bond_order": 0.93, "charge": 0.31, "angle_from_the_leaving_atom": 78}, {"atoms": "Si2–Si4", "group": "SiH₃", "length_ang": 2.359, "bond_order": 0.93, "charge": 0.34, "angle_from_the_leaving_atom": 84}, {"atoms": "Si2–F6", "group": "F", "length_ang": 1.639, "bond_order": 0.61, "charge": -0.59, "hydrogen_bonds_accepted": 0, "angle_from_the_leaving_atom": 162}], "other_changing_bonds": [{"atoms": "O1–H10", "length_ang": 1.024, "bond_order": 0.66}, {"atoms": "Si5–H10", "length_ang": 2.266, "bond_order": 0.18}], "other_imaginary_modes_counted_as_real_per_cm": ["8i"]}, {"point": "the products' complex", "molecules": "Si₃H₇OF + SiH₄ + 3 H₂O", "free_energy_at_25_C_kJ_per_mol": {"ωB97M-V": -84.4, "PBE0-D3(BJ)": -60.3, "r²SCAN-D4": -72.6, "LC-ωPBE-D3(BJ)": -69.8, "CCSD(T)": -78.4, "ωB97M-V in C-PCM": -84.0}, "energy_without_thermal_terms_by_ωB97M-V_kJ_per_mol": -130.4, "centre": "Si2", "centre's_charge": 1.11, "centre's_neighbours": [{"atoms": "Si2–Si5", "group": "SiH₄, which leaves", "length_ang": 4.181, "bond_order": 0, "charge": 0.57}, {"atoms": "Si2–O1", "group": "OH", "length_ang": 1.637, "bond_order": 0.8, "charge": -0.89, "hydrogen_bonds_accepted": 1}, {"atoms": "Si2–Si3", "group": "SiH₃", "length_ang": 2.36, "bond_order": 0.93, "charge": 0.32}, {"atoms": "Si2–Si4", "group": "SiH₃", "length_ang": 2.354, "bond_order": 0.94, "charge": 0.35}, {"atoms": "Si2–F6", "group": "F", "length_ang": 1.645, "bond_order": 0.59, "charge": -0.59, "hydrogen_bonds_accepted": 0}]}], "barrier": {"at_25_C_kJ_per_mol": {"ωB97M-V": 93.2, "PBE0-D3(BJ)": 97.1, "r²SCAN-D4": 93.0, "LC-ωPBE-D3(BJ)": 110.1, "CCSD(T)": 105.8, "ωB97M-V in C-PCM": 105.5}, "range_over_the_methods_kJ_per_mol": 17.1, "that_range_as_percent_of_ωB97M-V's_barrier": 18, "by_ωB97M-V_it_runs": "from the separate reactants to saddle 2", "its_parts_by_ωB97M-V_kJ_per_mol": {"energy_in_a_vacuum": 81.5, "the_continuum": -39.2, "zero_point_energy": 2.4, "thermal_enthalpy": 0.8, "minus_T_times_entropy": 47.7}, "the_same_rise_by_the_structures'_B3LYP-D4_kJ_per_mol": 108.8}, "rates": [{"celsius": 25, "barrier_by_ωB97M-V_kJ_per_mol": 93.2, "log10_of_the_rate_per_second_with_1_mol_per_L_of_etchant": {"ωB97M-V": -3.5, "PBE0-D3(BJ)": -4.2, "r²SCAN-D4": -3.5, "LC-ωPBE-D3(BJ)": -6.5, "CCSD(T)": -5.7, "ωB97M-V in C-PCM": -5.7}, "log10_of_the_dilute_rate_constant_from_the_separate_reactants_by_ωB97M-V_L_per_mol_s": -3.5}, {"celsius": 80, "barrier_by_ωB97M-V_kJ_per_mol": 102.7, "log10_of_the_rate_per_second_with_1_mol_per_L_of_etchant": {"ωB97M-V": -2.3, "PBE0-D3(BJ)": -2.9, "r²SCAN-D4": -2.3, "LC-ωPBE-D3(BJ)": -4.8, "CCSD(T)": -4.2, "ωB97M-V in C-PCM": -4.1}}], "net_reaction": {"about": "That bond's reaction with the neutral reagent, between separate molecules in the continuum with no explicit water, each at 1 mol/L but for water, which is pure. Against eight measured equilibria, ωB97M-V's net reactions are 28 kJ/mol (109%) too favourable for the four in which HF replaces a borate's OH, and 6 (47%) off on average for the rest. Against the NBS tables (Wagman et al., J. Phys. Chem. Ref. Data 11, Suppl. 2, 1982), ωB97M-V in SMD hydrates a lone HF 14 kJ/mol (43%) too weakly, and a water 4 kJ/mol (16%) too strongly, which by itself makes the side with HF too high.", "smiles": "F + O[Si]([SiH3])([SiH3])[SiH3] >> O[Si](F)([SiH3])[SiH3] + [SiH4]", "free_energy_at_25_C_kJ_per_mol": {"ωB97M-V": -133.3, "PBE0-D3(BJ)": -108.3, "r²SCAN-D4": -126.1, "LC-ωPBE-D3(BJ)": -116.9, "CCSD(T)": -126.3, "ωB97M-V in C-PCM": -134.7}, "energy_without_thermal_terms_by_ωB97M-V_kJ_per_mol": -126.2}, "other_saddles_or_held_points": {"about": "These are the structures' own B3LYP-D4 energies, with no thermal terms, above the reactants' complex. None is on the paths above.", "list": [{"between": ["the reactants' complex", "an adduct"], "is_a_saddle": true, "energy_kJ_per_mol": 63.9, "changing_bonds_ang": ["O–H 1.46", "Si–F 2.15", "F–H 1.50", "O–H 1.05", "O–H 1.08", "O–H 1.40"]}, {"between": ["intermediate 1", "an intermediate with the bond broken and a new group on the centre"], "is_a_saddle": true, "energy_kJ_per_mol": 95.3, "changing_bonds_ang": ["Si–Si 3.54"]}, {"between": ["the products' complex", "an adduct"], "is_a_saddle": true, "energy_kJ_per_mol": 97.7, "changing_bonds_ang": ["O–H 1.55", "Si–Si 3.49", "Si–H 2.40", "O–H 1.03"]}, {"between": ["an intermediate with the bond broken and a new group on the centre", "an adduct"], "is_a_saddle": false, "energy_kJ_per_mol": 100.3, "changing_bonds_ang": ["Si–Si 3.82"]}]}, "starts_in_the_search": 8103, "series": ["Si–SiH₃, with OH or SiH₃ on the centre, in which what changes is the number of SiH₃ groups on the centre", "Si(OH)–SiH₃, with SiH₃ or GeH₃ on the centre, in which what changes is the number of GeH₃ groups on the centre", "M(OH) with three M′H₃ groups, one of which leaves, in which what changes is the elements M and M′", "Si(SiH₃)(OH)R–SiH₃, in which what changes is the group R on the centre", "Si(SiH₃)₂(OH)–SiH₃ with each etchant"], "structures_ang": {"the separate cluster": ["O 1.769 0.957 -0.796", "Si 0.400 0.199 -0.180", "Si 0.738 -2.098 -0.523", "Si 0.139 0.630 2.121", "Si -1.545 0.896 -1.312", "H 1.812 1.925 -0.749", "H 1.955 -2.570 0.191", "H -0.440 -2.839 0.001", "H 0.890 -2.403 -1.970", "H 1.317 0.153 2.893", "H -0.026 2.088 2.373", "H -1.073 -0.075 2.619", "H -1.761 2.358 -1.143", "H -2.724 0.178 -0.758", "H -1.449 0.602 -2.767"], "the reactants' complex": ["O -0.238 -1.207 -0.437", "Si -1.296 -0.129 0.295", "Si -0.215 1.913 0.754", "Si -3.143 0.292 -1.104", "Si -1.999 -1.123 2.302", "F 2.965 1.023 -1.882", "O 0.762 -0.331 -2.741", "O 2.026 -1.773 0.985", "O 3.470 0.369 0.372", "H 0.131 -0.916 -1.321", "H 0.262 2.553 -0.501", "H -1.164 2.842 1.425", "H 0.959 1.711 1.647", "H -2.691 0.865 -2.401", "H -3.903 -0.956 -1.386", "H -4.057 1.268 -0.451", "H -2.677 -2.421 2.045", "H -0.845 -1.365 3.208", "H -2.956 -0.212 2.984", "H 2.942 -0.449 0.618", "H 1.542 0.211 -2.488", "H 0.143 0.292 -3.152", "H 1.196 -1.663 0.459", "H 2.419 -2.604 0.677", "H 3.172 0.752 -0.905", "H 3.194 1.057 0.999"], "saddle 1": ["O -1.236 0.864 0.395", "Si -0.040 -0.112 1.123", "Si 1.763 -0.917 -0.150", "Si -0.617 -1.403 2.995", "Si 1.072 1.747 2.152", "F -1.200 -1.631 0.176", "O -0.440 2.274 -1.762", "O -1.344 -1.642 -2.347", "O -0.226 0.313 -3.346", "H -1.922 0.316 -0.022", "H 2.009 -0.032 -1.325", "H 2.999 -0.872 0.684", "H 1.623 -2.306 -0.665", "H -0.241 -2.836 2.840", "H 0.025 -0.919 4.252", "H -2.090 -1.342 3.209", "H 2.243 1.305 2.968", "H 0.195 2.519 3.086", "H 1.609 2.756 1.185", "H -0.280 1.134 -2.702", "H 0.418 2.687 -1.575", "H -0.720 1.845 -0.910", "H -0.722 -0.540 -2.887", "H -2.284 -1.648 -2.588", "H -1.309 -1.649 -1.334", "H 0.716 0.090 -3.452"], "intermediate 1": ["O -0.493 0.645 -0.095", "Si 0.918 0.397 1.113", "Si 1.345 -1.766 0.297", "Si -0.425 0.674 3.023", "Si 2.176 2.211 0.303", "F 2.320 0.071 2.271", "O -2.387 -1.186 -0.283", "O -0.087 0.199 -2.670", "O -1.897 -1.518 -2.705", "H -0.293 0.995 -3.185", "H 0.474 -2.224 -0.822", "H 1.201 -2.769 1.392", "H 2.753 -1.871 -0.182", "H -0.568 -0.615 3.763", "H 0.176 1.642 3.986", "H -1.809 1.153 2.731", "H 3.401 1.731 -0.404", "H 1.441 3.082 -0.660", "H 2.652 3.092 1.409", "H -0.927 1.509 -0.013", "H -1.711 -0.458 -0.121", "H -3.256 -0.791 -0.111", "H -1.113 -0.807 -2.794", "H -0.189 0.458 -1.702", "H -2.181 -1.450 -1.683", "H -1.521 -2.404 -2.857"], "saddle 2": ["O 0.358 0.656 1.361", "Si 1.539 -0.312 0.678", "Si 0.984 -0.969 -1.519", "Si 2.138 -2.074 2.128", "Si -1.922 -1.642 1.085", "F 2.804 0.725 0.571", "O -2.670 1.250 -1.126", "O 1.096 2.993 -1.887", "O -0.701 2.531 -0.100", "H -0.456 0.044 1.461", "H 0.010 -0.023 -2.120", "H 2.206 -0.999 -2.368", "H 0.392 -2.330 -1.497", "H 1.453 -3.320 1.706", "H 1.749 -1.749 3.525", "H 3.609 -2.299 2.080", "H -1.677 -3.100 0.734", "H -2.799 -1.305 -0.126", "H -3.053 -1.839 2.083", "H -1.503 2.045 -0.524", "H -2.682 0.347 -0.746", "H -0.268 1.855 0.523", "H 0.979 2.428 -2.669", "H -3.533 1.632 -0.897", "H 1.960 2.734 -1.524", "H -0.011 2.719 -0.835"], "the products' complex": ["O 0.246 0.930 0.104", "Si 0.294 1.273 -1.496", "Si -1.656 0.567 -2.623", "Si 2.354 0.483 -2.315", "Si -0.684 -2.427 0.187", "F 0.323 2.910 -1.658", "O -1.802 1.057 1.720", "O 1.961 0.124 2.090", "O -0.250 0.101 3.747", "H 0.322 -2.137 -0.861", "H -2.859 0.843 -1.794", "H -1.581 -0.890 -2.899", "H -1.778 1.294 -3.915", "H 3.463 0.994 -1.466", "H 2.371 -1.001 -2.299", "H 2.556 0.952 -3.711", "H -1.118 -3.843 0.068", "H -0.093 -2.207 1.528", "H -1.861 -1.544 0.008", "H -1.335 0.704 2.521", "H -0.596 0.999 0.658", "H -2.470 0.390 1.497", "H 2.253 -0.782 1.908", "H 0.598 0.091 3.238", "H 1.446 0.389 1.293", "H -0.106 0.730 4.470"]}, "run_times": ["search by a learned potential (OrbMol-v2) plus a model of solvation (26 atoms): 513 s on 32 vCPUs (Intel Xeon).", "convergence of saddles, with the descents to their ends, by B3LYP-D4 in C-PCM water, in PySCF, 7 runs (26 atoms): 441 to 1,035 s each on 8 vCPUs (AMD EPYC).", "relaxation of the lowest candidates by B3LYP-D4 in C-PCM water, in PySCF, 3 runs (26 atoms): 346 to 393 s each on 8 vCPUs (AMD EPYC).", "vibrations by B3LYP-D4 in C-PCM water, in PySCF, 6 runs (15 to 26 atoms): 125 to 990 s each on 16 vCPUs (AMD EPYC).", "search by a learned potential (OrbMol-v2) plus a model of solvation, 3 runs (11 to 15 atoms): 21 to 238 s each on 16 vCPUs (AMD EPYC, Intel Xeon).", "relaxation of the lowest candidates by B3LYP-D4 in C-PCM water, in PySCF, 5 runs (2 to 15 atoms): 12 to 141 s each on 4 vCPUs (AMD EPYC).", "vibrations by B3LYP-D4 in C-PCM water, in PySCF, 4 runs (2 to 12 atoms): 7 to 212 s each on 4 vCPUs (AMD EPYC).", "search by a learned potential (OrbMol-v2) plus a model of solvation, 2 runs (2 to 5 atoms): 11 to 16 s each on 4 vCPUs (AMD EPYC).", "def2-TZVPD single points in PySCF, in four functionals in SMD water, and in ωB97M-V also in C-PCM and a vacuum, 10 runs (2 to 26 atoms): 11 to 810 s each on 4 vCPUs (AMD EPYC, Intel Xeon)."]}